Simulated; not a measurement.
{"material": "amorphous SiO₂/largely crystalline HfO₂ with an oxide layer of 50% La and 50% Zr, at 3.6×10¹⁴ cations/cm²", "family": "thinner and thicker dipole layers between amorphous silica and largely crystalline hafnia", "design": {"dopant": "La", "codopant": "Zr", "share": 50, "cations": 4}, "added_cations_1e14_per_cm2": {"La": 1.81, "Zr": 1.81}, "method": "Learned potentials made this structure. NEP89 quenched the two films, and PET-MAD relaxed them, and then, with every mass set to 25 u, melted the middle of the stack at 5000 K, held it at 3200 K for 4.5 ps, cooled it to 1400 K in 9 ps and then to 100 K, and relaxed it. r²SCAN at 500 eV (PAW, Γ point, dipole correction) then relaxed it for up to 12 steps, towards 0.12 eV/Å. Atoms tagged 0 stayed where the potentials put them, and those tagged 2 moved as one body. The undoped stacks' and crystalline oxides' values were calculated beforehand in the DFT code, with the same PAW files. A threshold shift is the vacuum step of a blank, which is the same stack with a layer of HfO₂, less this stack's. The blank's layer has as many cations as this one. What HSE06 adds to the blank is taken from a blank with eight. No cell was tested for whether bonds still join the silica to the hafnia.", "check_against_measurements": "At this dose the method failed its check. With La, Al and Y, mean shifts from the blank were 0.165 V off, where predicting no shift gives 0.166, though the three came out in the measured order. From the stack with no layer, which wasn't the check's zero, they were 0.05 V off. The measured values were interpolated or scaled from other doses, and the other elements and quantities are unchecked at this one. Measured with La alone, in other stacks: −55 mV for each 10¹⁴/cm² (Suarez-Segovia et al., IEEE Electron Device Letters), and −0.35 V from a cap of unknown dose (Sato et al., VLSI Symposium 2008). No measured shift was compared for Zr.", "limits": "There is no silicon channel, gate metal or fixed charge, and the layer was put at the interface by hand. The potentials have no explicit long-range electrostatics. PET-MAD's energies favour large dipoles more than r²SCAN's do, so it probably exaggerates differences between layers. The slab's free faces can set its gap. The melt's height is fixed by an assumed volume for each oxide, which the added thickness mostly repeats.", "note": "This is one small glass. Its step scatters from glass to glass by 0.6 to 1.2 V, depending on the layer, so only the mean of many is a prediction. A state's shares are as the DFT code divides it among the atoms, and another division would give other shares.", "zero_of_the_shifts": "The blank only adds HfO₂ to HfO₂, which should shift nothing, yet its vacuum step lies 0.21 ± 0.05 V from that of the stack with no layer, for an unknown cause. So the zero of these shifts is unsure by about that much, and those from the blank were mostly more negative than the measured ones.", "threshold_shift_of_all_cells_V": {"mean": -0.257, "standard_error": 0.071, "cells": 127, "mean_from_the_stack_with_no_layer": -0.046}, "r2SCAN": {"vacuum_step_hafnia_less_silica_eV": -0.728, "slab_gap_eV": 3.933, "highest_filled_state_shares": {"Si": 0.0, "O": 0.93, "Hf": 0.06, "La": 0.0, "Zr": 0.0}, "lowest_empty_state_shares": {"Si": 0.0, "O": 0.38, "Hf": 0.41, "La": 0.03, "Zr": 0.18}, "threshold_shift_V": 0.126, "largest_force_left_eV_per_angstrom": 0.039, "dopants": {"La": {"effective_coordination_number": 4.88, "oxygen_bond_angstrom": 2.405, "share_of_its_oxygens_on_Si": 0.4, "share_of_its_oxygens_on_Hf": 0.7}, "Zr": {"effective_coordination_number": 5.56, "oxygen_bond_angstrom": 2.102, "share_of_its_oxygens_on_Si": 0.17, "share_of_its_oxygens_on_Hf": 0.92}}, "Si_O_Si_bridges": 41, "oxygens_on_one_Si": 13, "O_O_bonds": 0}, "structure_from_the_learned_potentials": {"cell_angstrom": [10.5, 10.5, 28.0], "elements": "Si Si O O O O O Si O O Si O O O Si O O O Si O O Si Si O O O O Si O O O O Si O Si O Si O Si O O O O O Si O Si Si Si O O Si Si O O O O O O Si O O O O O Si O Si Si O Si O O O O Hf O Hf Hf Hf O O O O O O Hf Hf Hf O O O Hf Hf Hf O O O O O Hf O O O O Hf Hf O O Hf O Hf O O O Hf Hf O O O Hf Hf O O Hf O Hf Hf O Hf O Hf O O O O O O O O O O O O O La O O Zr La O Zr O O O", "tags": "00011101010000001100100100011011000111101101111110000000010110110001011022212212211211211212211211212222111122221212121212111122212211111111222211111111111", "positions_angstrom": [[7.484, 8.54, 6.225], [7.099, 0.85, 6.214], [1.597, 6.34, 5.883], [4.798, 0.077, 11.971], [4.262, 6.062, 11.321], [8.432, 9.337, 11.883], [4.735, 9.194, 8.892], [9.68, 9.434, 16.225], [6.748, 2.186, 5.348], [10.323, 0.534, 11.193], [2.865, 2.581, 6.35], [6.34, 3.605, 7.458], [8.898, 7.745, 6.272], [1.711, 3.65, 5.914], [1.023, 4.974, 6.525], [5.766, 0.5, 7.114], [1.825, 4.704, 11.942], [6.756, 7.044, 11.565], [5.43, 6.338, 5.989], [4.28, 2.982, 5.71], [6.872, 1.655, 11.82], [6.027, 9.98, 8.364], [9.657, 0.68, 8.044], [10.31, 2.976, 11.446], [5.428, 6.012, 7.604], [2.886, 7.628, 7.84], [1.308, 4.886, 8.127], [2.933, 5.273, 10.911], [1.901, 6.491, 10.116], [9.919, 5.189, 6.333], [6.506, 0.219, 9.713], [9.858, 2.426, 15.357], [6.574, 5.019, 8.241], [10.076, 2.051, 8.838], [5.82, 3.424, 5.917], [1.892, 1.938, 10.197], [5.721, 0.991, 10.946], [3.753, 9.375, 14.13], [1.619, 7.973, 11.05], [6.456, 7.503, 5.559], [4.578, 1.885, 10.131], [10.225, 5.246, 10.335], [7.07, 8.876, 7.773], [2.073, 7.55, 12.484], [5.932, 5.686, 11.263], [6.33, 5.01, 9.827], [0.153, 4.53, 11.757], [4.905, 10.384, 13.602], [9.539, 9.634, 10.759], [3.097, 2.569, 7.95], [2.08, 8.963, 5.754], [1.762, 10.338, 6.584], [2.645, 7.499, 6.235], [8.332, 1.097, 7.234], [2.472, 10.2, 8.028], [7.482, 9.965, 5.414], [10.321, 6.966, 8.284], [2.603, 8.94, 10.264], [4.007, 6.961, 5.546], [0.612, 5.886, 9.177], [8.41, 8.536, 16.66], [2.395, 1.121, 5.83], [9.354, 9.988, 9.149], [3.324, 4.15, 9.878], [0.201, 0.15, 6.914], [9.241, 6.435, 7.162], [7.943, 5.784, 7.854], [0.285, 1.873, 10.359], [3.154, 8.936, 8.762], [0.098, 8.359, 10.814], [3.25, 2.555, 9.544], [5.884, 4.93, 5.261], [5.588, 4.221, 20.722], [5.59, 7.722, 20.716], [8.115, 0.728, 20.916], [1.052, 7.816, 18.311], [8.112, 7.726, 20.913], [4.331, 0.722, 22.3], [8.083, 0.797, 18.461], [9.581, 4.224, 22.311], [2.861, 7.718, 20.907], [4.351, 5.521, 18.852], [6.95, 2.551, 19.081], [0.34, 0.734, 20.718], [1.139, 4.081, 17.383], [1.466, 5.794, 19.123], [4.332, 4.22, 22.305], [8.165, 3.113, 16.27], [3.435, 7.466, 13.955], [5.621, 2.474, 22.679], [6.657, 4.555, 16.629], [0.337, 4.222, 20.728], [9.581, 7.725, 22.3], [7.858, 6.69, 17.016], [10.086, 4.769, 18.571], [3.182, 2.468, 22.734], [1.69, 9.616, 19.089], [4.236, 3.188, 17.579], [0.373, 9.476, 22.662], [4.734, 1.245, 14.448], [1.749, 9.472, 21.195], [0.339, 7.72, 20.718], [2.865, 0.725, 20.909], [3.182, 9.47, 22.72], [4.454, 4.156, 14.86], [3.082, 0.466, 18.683], [5.955, 4.253, 18.509], [7.361, 1.362, 16.727], [8.431, 5.98, 22.733], [9.584, 0.726, 22.303], [5.592, 0.732, 20.72], [1.745, 2.472, 21.208], [2.907, 7.53, 17.789], [5.62, 9.473, 22.667], [9.212, 4.949, 16.657], [6.997, 5.974, 21.205], [3.763, 2.494, 15.635], [8.113, 4.225, 20.925], [2.361, 6.439, 15.13], [3.182, 5.975, 22.731], [4.698, 7.697, 18.576], [7.0, 9.476, 21.203], [2.145, 2.405, 19.152], [9.525, 2.731, 18.102], [7.146, 7.905, 13.32], [6.165, 4.622, 12.418], [4.33, 7.719, 22.295], [1.745, 5.969, 21.207], [8.434, 9.475, 22.731], [2.799, 4.248, 18.611], [0.371, 5.976, 22.679], [6.997, 2.476, 21.21], [5.958, 7.296, 17.195], [9.849, 0.235, 17.312], [7.272, 9.7, 19.115], [0.505, 8.527, 16.555], [7.276, 5.706, 18.971], [7.671, 6.574, 14.773], [9.717, 6.711, 18.288], [4.488, 9.693, 18.577], [8.433, 2.474, 22.739], [5.621, 5.973, 22.672], [0.373, 2.472, 22.682], [2.861, 4.221, 20.922], [6.406, 9.706, 13.836], [0.7, 4.981, 15.02], [9.481, 9.985, 14.729], [2.515, 1.013, 16.865], [6.218, 4.874, 14.397], [8.352, 1.061, 13.425], [9.998, 5.074, 13.063], [0.619, 1.989, 16.812], [5.349, 6.941, 13.832], [7.454, 3.248, 14.429], [1.895, 2.899, 15.237]]}, "structure_after_r2SCAN": {"cell_angstrom": [10.5, 10.5, 28.0], "elements": "Si Si O O O O O Si O O Si O O O Si O O O Si O O Si Si O O O O Si O O O O Si O Si O Si O Si O O O O O Si O Si Si Si O O Si Si O O O O O O Si O O O O O Si O Si Si O Si O O O O Hf O Hf Hf Hf O O O O O O Hf Hf Hf O O O Hf Hf Hf O O O O O Hf O O O O Hf Hf O O Hf O Hf O O O Hf Hf O O O Hf Hf O O Hf O Hf Hf O Hf O Hf O O O O O O O O O O O O O La O O Zr La O Zr O O O", "tags": "00011101010000001100100100011011000111101101111110000000010110110001011022212212211211211212211211212222111122221212121212111122212211111111222211111111111", "positions_angstrom": [[7.484, 8.54, 6.225], [7.099, 0.85, 6.214], [1.597, 6.34, 5.883], [4.881, 0.207, 11.894], [4.256, 6.075, 11.31], [8.472, 9.393, 11.787], [4.735, 9.194, 8.892], [10.117, 10.056, 15.887], [6.748, 2.186, 5.348], [10.456, 0.51, 11.114], [2.865, 2.581, 6.35], [6.34, 3.605, 7.458], [8.898, 7.745, 6.272], [1.711, 3.65, 5.914], [1.023, 4.974, 6.525], [5.766, 0.5, 7.114], [1.79, 4.724, 11.942], [6.634, 7.321, 11.279], [5.43, 6.338, 5.989], [4.28, 2.982, 5.71], [6.936, 1.841, 11.679], [6.027, 9.98, 8.364], [9.657, 0.68, 8.044], [10.295, 2.965, 11.447], [5.428, 6.012, 7.604], [2.886, 7.628, 7.84], [1.308, 4.886, 8.127], [2.926, 5.293, 10.929], [1.884, 6.504, 10.152], [9.919, 5.189, 6.333], [6.538, 0.259, 9.67], [10.187, 3.118, 15.194], [6.574, 5.019, 8.241], [10.076, 2.051, 8.838], [5.82, 3.424, 5.917], [1.921, 1.997, 10.202], [5.791, 1.117, 10.861], [3.874, 9.744, 14.155], [1.654, 7.984, 11.098], [6.456, 7.503, 5.559], [4.627, 1.978, 10.061], [10.215, 5.187, 10.245], [7.07, 8.876, 7.773], [2.144, 7.61, 12.546], [5.945, 5.871, 11.161], [6.299, 5.031, 9.804], [0.105, 4.537, 11.693], [5.039, 10.67, 13.529], [9.622, 9.663, 10.716], [3.097, 2.569, 7.95], [2.08, 8.963, 5.754], [1.762, 10.338, 6.584], [2.645, 7.499, 6.235], [8.332, 1.097, 7.234], [2.472, 10.2, 8.028], [7.482, 9.965, 5.414], [10.321, 6.966, 8.284], [2.629, 8.925, 10.273], [4.007, 6.961, 5.546], [0.628, 5.898, 9.166], [8.844, 9.126, 16.234], [2.395, 1.121, 5.83], [9.377, 9.966, 9.115], [3.296, 4.2, 9.86], [0.201, 0.15, 6.914], [9.241, 6.435, 7.162], [7.943, 5.784, 7.854], [0.319, 1.89, 10.344], [3.154, 8.936, 8.762], [0.132, 8.357, 10.842], [3.264, 2.61, 9.534], [5.884, 4.93, 5.261], [5.961, 4.878, 20.351], [5.963, 8.379, 20.345], [8.488, 1.385, 20.546], [1.483, 8.46, 17.933], [8.486, 8.383, 20.542], [4.704, 1.378, 21.929], [8.505, 1.366, 18.161], [9.954, 4.881, 21.94], [3.234, 8.376, 20.536], [4.684, 6.163, 18.466], [7.341, 3.196, 18.671], [0.714, 1.392, 20.347], [1.447, 4.676, 17.048], [1.85, 6.444, 18.748], [4.706, 4.877, 21.934], [8.489, 3.698, 16.124], [3.564, 7.819, 14.007], [5.994, 3.131, 22.308], [6.985, 5.17, 16.362], [0.71, 4.879, 20.358], [9.954, 8.382, 21.929], [8.223, 7.325, 16.671], [10.457, 5.417, 18.254], [3.555, 3.124, 22.363], [2.119, 10.26, 18.736], [4.605, 3.715, 17.313], [0.746, 10.133, 22.292], [5.021, 1.628, 14.222], [2.123, 10.129, 20.824], [0.712, 8.378, 20.347], [3.238, 1.382, 20.538], [3.556, 10.127, 22.35], [4.698, 4.625, 14.672], [3.542, 1.109, 18.387], [6.27, 4.892, 18.208], [7.813, 1.825, 16.378], [8.805, 6.637, 22.362], [9.958, 1.383, 21.932], [5.965, 1.389, 20.349], [2.119, 3.129, 20.837], [3.34, 8.224, 17.436], [5.994, 10.13, 22.296], [9.51, 5.551, 16.385], [7.37, 6.631, 20.834], [4.064, 2.929, 15.378], [8.486, 4.882, 20.554], [2.619, 6.731, 15.225], [3.556, 6.632, 22.36], [5.125, 8.34, 18.214], [7.373, 10.133, 20.832], [2.461, 3.055, 18.777], [9.892, 3.325, 17.869], [7.194, 8.254, 12.993], [6.406, 4.921, 12.336], [4.703, 8.376, 21.924], [2.118, 6.626, 20.836], [8.807, 10.132, 22.36], [3.139, 4.888, 18.196], [0.745, 6.634, 22.308], [7.37, 3.133, 20.839], [6.334, 7.955, 16.79], [10.26, 0.79, 17.065], [7.686, 10.267, 18.764], [0.951, 9.164, 16.174], [7.568, 6.396, 18.641], [7.904, 7.075, 14.45], [10.103, 7.35, 17.934], [4.926, 10.329, 18.231], [8.807, 3.131, 22.368], [5.994, 6.63, 22.301], [0.746, 3.128, 22.311], [3.235, 4.878, 20.551], [6.54, 10.014, 13.744], [0.915, 5.36, 14.681], [9.951, 10.728, 14.453], [2.889, 1.556, 16.593], [6.454, 5.358, 14.258], [8.264, 1.515, 13.525], [9.924, 5.222, 12.909], [0.986, 2.553, 16.585], [5.424, 7.277, 13.675], [7.672, 3.693, 14.325], [2.212, 3.345, 14.968]]}, "run_times": ["melt and quench of 2 cells with the learned potential PET-MAD, 64 runs (155 atoms): 3,767 to 5,596 s each on 4 vCPUs (AMD EPYC, Intel Xeon).", "r²SCAN relaxation, 128 runs (155 atoms): 109 to 782 s each on 16 vCPUs (AMD EPYC, Intel Xeon).", "HSE06 single point, 3 runs (155 atoms): 532 to 714 s each on 16 vCPUs (AMD EPYC, Intel Xeon)."]}